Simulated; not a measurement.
{"formula": "Rh5CuIn4", "space_group": "P4/mmm", "property": "Bader charges", "method": {"name": "r²SCAN, with Bader's analysis of the density", "program": "our DFT code", "known_error": "In our tests on over 100 crystals, our DFT code's and VASP's mean charges of an element differed by 0.01 e in the median, and by about 0.3 e at most, in perchlorates, where our DFT code's match a calculation with all the electrons."}, "notes": ["Sites are numbered by element in the order of the structure's list, and are given only where an element's atoms differ by 0.05 e or more.", "A Bader charge is not an oxidation state: in a salt it's usually smaller, and in an alloy it also counts how the atoms share the space.", "Our own script averages the atoms' charges, and gives any maximum of the density on a bond between two like atoms of a non-metal or metalloid to those atoms.", "Electrons between the atoms, as in an electride, count as an atom's unless the density has a maximum there."], "structure": {"cell": {"a": 3.178, "c": 15.546}, "sites": [["Rh", "1a", 0, 0, 0], ["Rh", "2g", 0, 0, 0.2062], ["Rh", "2g", 0, 0, 0.4117], ["Cu", "1d", 0.5, 0.5, 0.5], ["In", "2h", 0.5, 0.5, 0.1045], ["In", "2h", 0.5, 0.5, 0.3145]], "relaxed_in": "r²SCAN", "starting_structure": "a calculated one from the Alexandria database"}, "values": {"mean_charges_e": {"Rh": -0.6, "Cu": 0.17, "In": 0.7}, "charges_of_unlike_sites_e": {"Rh1": -0.68, "Rh2": -0.68, "Rh3": -0.47}, "mean_basin_volumes_Å3": {"Rh": 17.4, "Cu": 11.3, "In": 14.6}}, "ground_state": {"method": "r²SCAN", "program": "our DFT code", "energy_above_hull_meV_per_atom": 24, "magnetic_order": "none"}, "run_times": {"this_property": ["Our DFT code, r²SCAN single point with Bader charges (10 atoms, 576 k-points): 34 s on 4 vCPUs (AMD EPYC)."]}}